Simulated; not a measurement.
{"formula": "HfZrSeS5", "space_group": "Pm", "property": "Seebeck coefficient against doping and temperature", "of": {"carriers": "holes"}, "method": {"name": "Boltzmann equation at a constant relaxation time, on r²SCAN's bands with spin–orbit coupling and without rVV10", "program": "The DFT code and BoltzTraP2 26.3.1", "known_error": "In our only tests with gaps over 1 eV in r²SCAN, on three oxides and TiCoSb, whose gaps reach 2.2 eV, it fell short of all 14 measured coefficients, typically by a third. Our checks add no k-points between the lines that a note describes, so a value can occasionally be off by several times what they show, above all where many bands cross near an edge, as in a supercell."}, "notes": ["Each mass is that of one parabolic band with as many holes and the same conductivity or Seebeck coefficient. Those are of the holes alone, and count the undoped crystal's own among them.", "While one sign of carrier conducts, the coefficient depends on how the relaxation time changes with energy, and not on its length. The second set of values has scattering in proportion to the density of states, which in doped crystals missed measurements by more, nearly always falling short, and sometimes had the wrong sign.", "The highest power factor is sought among the dopings of 10¹⁷ to 10²¹ per cm³ that give the coefficient the carriers' own sign, and leave the Fermi level within 0.5 eV of the gap.", "Doping only moves the Fermi level in the static crystal's bands, which is crude at 10²¹ per cm³. Phonon drag and polarons are left out, and whether the crystal can be so doped or so heated isn't calculated.", "The remaining notes are on the crystal's structure and ground state.", "The gap in r²SCAN+rVV10 is typically 20 to 30% too narrow, by our tests."], "caution": "Some of these results are doubtful; see the notes after them.", "values": {"net_doping_per_cm3": [1e+18, 1e+19, 1e+20, 1e+21], "seebeck_coefficient_microvolt_per_K": {"300 K": [583, 386, 199, 49], "600 K": [668, 470, 274, 96], "900 K": [676, 518, 322, 139]}, "seebeck_coefficient_with_scattering_by_density_of_states_microvolt_per_K": {"300 K": [518, 322, 143, 44], "600 K": [621, 424, 232, 66], "900 K": [620, 472, 277, 92]}, "seebeck_coefficient_by_axis_microvolt_per_K": {"best conducting": {"300 K": [590, 394, 207, 52], "600 K": [674, 476, 280, 97], "900 K": [705, 521, 324, 138]}, "second": {"300 K": [552, 354, 166, 31], "600 K": [636, 438, 244, 94], "900 K": [376, 498, 308, 146]}, "third": {"300 K": [543, 345, 153, -3], "600 K": [616, 418, 222, 77], "900 K": [679, 497, 304, 175]}}, "conductivity_over_relaxation_time_1e18_per_ohm_m_s": {"300 K": [0.033, 0.33, 3.1, 24], "600 K": [0.027, 0.27, 2.6, 22], "900 K": [0.024, 0.23, 2.3, 19]}, "conductivity_over_relaxation_time_by_axis_1e18_per_ohm_m_s": {"best conducting": {"300 K": [0.081, 0.81, 7.8, 65], "600 K": [0.071, 0.71, 6.9, 59], "900 K": [0.063, 0.61, 6.1, 52]}, "second": {"300 K": [0.01, 0.1, 0.89, 3.7], "600 K": [0.0065, 0.064, 0.6, 3.8], "900 K": [0.006, 0.049, 0.47, 3.6]}, "third": {"300 K": [0.0076, 0.075, 0.64, 1.9], "600 K": [0.0042, 0.042, 0.38, 1.8], "900 K": [0.003, 0.03, 0.28, 2.0]}}, "undoped_seebeck_coefficient_microvolt_per_K": {"600 K": -365, "900 K": -311}, "undoped_seebeck_coefficient_with_scattering_by_density_of_states_microvolt_per_K": {"600 K": -493, "900 K": -396}, "undoped_seebeck_coefficient_by_axis_microvolt_per_K": {"best conducting": {"600 K": 270, "900 K": 171}, "second": {"600 K": -1115, "900 K": -822}, "third": {"600 K": 91, "900 K": 129}}, "undoped_conductivity_over_relaxation_time_1e18_per_ohm_m_s": {"600 K": 7.1e-05, "900 K": 0.0075}, "undoped_conductivity_over_relaxation_time_by_axis_1e18_per_ohm_m_s": {"best conducting": {"600 K": 0.00011, "900 K": 0.011}, "second": {"600 K": 9.6e-05, "900 K": 0.011}, "third": {"600 K": 7.3e-06, "900 K": 0.00057}}, "undoped_carriers_of_each_sign_per_cm3": {"600 K": 920000000000000.0, "900 K": 1.1e+17}, "fermi_level_below_the_valence_band_top_eV": {"300 K": [-0.11, -0.05, 0.02, 0.15], "600 K": [-0.28, -0.16, -0.03, 0.14], "900 K": [-0.47, -0.29, -0.11, 0.12]}, "conductivity_mass_in_electron_masses": {"300 K": [0.86, 0.86, 0.9, 1.2], "600 K": [1.0, 1.0, 1.1, 1.3], "900 K": [1.2, 1.2, 1.2, 1.5]}, "seebeck_mass_in_electron_masses": {"300 K": [2.0, 2.0, 2.1, 1.7], "600 K": [1.9, 1.9, 1.9, 1.7], "900 K": [1.9, 1.9, 1.9, 1.8]}, "highest_power_factor_over_relaxation_time_1e10_W_per_m_K2_s": {"300 K": 13, "600 K": 26, "900 K": 39}, "doping_at_that_power_factor_per_cm3": {"300 K": 2e+20, "600 K": 4e+20, "900 K": 7e+20}, "seebeck_coefficient_at_that_power_factor_microvolt_per_K": {"300 K": 150, "600 K": 172, "900 K": 170}, "gap_of_these_bands_eV": 1.26}, "structure": {"cell": {"a": 5.131, "b": 3.636, "c": 9.22, "beta": 97.88}, "sites": [["Hf", "1a", 0, 0, 0], ["Zr", "1b", 0.4267, 0.5, 0.6975], ["Se", "1a", 0.1695, 0, 0.504], ["S", "1a", 0.4755, 0, 0.9024], ["S", "1a", 0.6064, 0, 0.5358], ["S", "1b", 0.246, 0.5, 0.1679], ["S", "1b", 0.8415, 0.5, 0.171], ["S", "1b", 0.9516, 0.5, 0.7989]], "relaxed_in": "r²SCAN+rVV10", "starting_structure": "a calculated one, made by putting other elements into a structure from the Materials Project or the Crystallography Open Database and relaxing it with the learned potential PET-OMat"}, "ground_state": {"method": "r²SCAN+rVV10", "program": "dft", "energy_above_hull_meV_per_atom": 10, "magnetic_order": "none"}, "notes_on_the_results": {"notes": ["The undoped crystal's own electrons and holes change the coefficient by 10 μV/K or more up to 10¹⁸ per cm³ at 900 K, and the second set's often at heavier doping and lower temperature too. Those values hang on the gap, and on giving electrons and holes the same relaxation time. r²SCAN usually makes a gap too narrow. HSE06 gives these bands a gap of 1.76 eV.", "The bands have a gap of 1.26 eV, against a gap of 1.28 eV without spin–orbit coupling.", "Within 0.3 eV of their top, the valence bands have maxima at a point near k = (0.18, 0, 0.08) (2 valleys) and at Γ (one valley, 0.20 eV lower). Here k is in the reciprocal axes of the conventional cell. Valleys with a barrier of under 15 meV between them count as one. Where two bands cross, the interpolation can make the crossing look like a valley.", "The sums count the calculated bands' states within 1.2 eV of the band edges, with BoltzTraP2's limit on the Fermi function's argument (fd._FD_XMAX) set to 60. For the second set, our script finds the mean squared velocity at each energy in bins of 0.005 meV, on up to eight randomly shifted k-meshes.", "BoltzTraP2 interpolated the bands from 1,604 k-points that symmetry leaves distinct, and misses further points near the edges by about 1 meV. The crystal's lattice planes lie up to 9.1 Å apart, so each k-point near a band edge was put on a line of 16 across the zone, at right angles to those planes. As a check, the sums were repeated with lines of half as many, and with a Fourier series that is smoother from one line to the next, each time with other random shifts. That changes the given tables of Seebeck coefficients and conductivities by 1% or less, with a coefficient's size taken as at least 86 μV/K and at most 500.", "The undoped values hang on the gap, and the coefficient above all on the assumption that electrons and holes have the same relaxation time. At 600 K they hold only for a perfect crystal, since a real one's defects can outnumber so few carriers. At 300 K so few carriers cross the gap that they aren't given.", "The values without an axis are for grains of all orientations side by side. In so low a symmetry the axes are the conductivity's principal ones, which are found anew at each doping and temperature. It can conduct under 5% as well along the third as it does at best, so the coefficient there is of little use, and a few carriers of the other sign can set it.", "The remaining notes are on the crystal's structure and ground state.", "The crystal's relaxation moved far from the starting structure."]}, "run_times": {"this_property": ["r²SCAN single point, 2 runs (8 atoms): 8 s (60 k-points) and 24 s (224 k-points) on 4 vCPUs (AMD EPYC).", "r²SCAN single point with band energies, 3 runs (8 atoms, 60 k-points): from 12 s (bands at 30 k-points) to 32 s (bands at 136 k-points) on 4 vCPUs (AMD EPYC), summing to 57 s.", "r²SCAN+SOC single point with band energies, 3 runs (8 atoms, 60 k-points): from 10 s (bands at 72 k-points) to 59 s (bands at 220 k-points) on 16 vCPUs, summing to 2.0 min.", "r²SCAN+SOC single point with band energies, 5 runs (8 atoms, 60 k-points): from 2.7 min (bands at 220 k-points) to 3.5 min (bands at 219 k-points) on 4 vCPUs (Intel Xeon), summing to 15 min.", "BoltzTraP2, band interpolation and Boltzmann transport, 3 runs (8 atoms, 22 bands): from 28 s (820 irreducible k-points) to 41 s (1,604 irreducible k-points) on 4 vCPUs (AMD EPYC), summing to 1.7 min.", "BoltzTraP2, band interpolation and search for valleys (8 atoms, 22 bands, 512 irreducible k-points): 5 s on 4 vCPUs (AMD EPYC).", "Together these used 1.8 vCPU-hours."]}}